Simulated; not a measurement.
{"formula": "BiNiF6", "space_group": "P312", "property": "magnetic ground state among collinear orders", "method": {"name": "r²SCAN+U (U = 2.4 eV on Ni)", "program": "dft", "known_error": "On oxides and halides with a U in our tests, it told rightly whether a magnet has a net moment or is an antiferromagnet in 158 of 184, missed measured ordered moments by 0.3 μB on average, and gave an order to 10 of 11 that really have none. Its competing phases and elements may have used any of our builds. Put on one zero, their energies agreed within 0.13 meV per atom in nine of ten, but about one magnetic run in fifty ended in another state."}, "notes": ["The moments are spins alone, and a site's is that within a sphere whose radius is about 0.4 of its atom's shortest bond.", "The values with spin–orbit coupling rest on a further run, with no atom moved and the spins started along c. All the others leave it out.", "Moments that are too large can reverse the polarisation's sign, as they do in iron."], "caution": "Some of these results are doubtful; see the notes after them.", "structure": {"cell": {"a": 5.097, "c": 4.902}, "sites": [["Bi", "1a", 0, 0, 0], ["Ni", "1d", "1/3", "2/3", 0.5], ["F", "6l", 0.0245, 0.3524, 0.2611]], "relaxed_in": "r²SCAN+U (U = 2.4 eV on Ni)", "starting_structure": "a calculated one from the Alexandria database"}, "values": {"magnetic_order": "ferromagnetic", "kind_of_order_is_decided_in_this_method": true, "net_moment_μB_per_formula_unit": 1.09, "magnetisation_T": 0.12, "site_moments_μB": {"Bi": -0.11, "Ni": 1.65, "F": -0.07}, "spin_polarisation_at_fermi_level_percent": -63, "with_spin_orbit": {"sizes_of_spin_moments_μB": {"Ni": 1.65}, "net_spin_moment_μB_per_formula_unit": 1.08}, "without_it_on_the_same_k_points": {"sizes_of_spin_moments_μB": {"Ni": 1.65}, "net_spin_moment_μB_per_formula_unit": 1.08}, "list_of_orders": [{"order": "parallel spins", "energy_meV_per_magnetic_atom": 0}, {"order": "spins opposed in none of the Ni–Ni pairs at 4.90 Å and 1/3 at 5.10 Å", "energy_meV_per_magnetic_atom": 27}, {"order": "spins opposed in none of the Ni–Ni pairs at 4.90 Å and 2/3 at 5.10 Å", "energy_meV_per_magnetic_atom": 49}, {"order": "spins opposed in half of the Ni–Ni pairs at 4.90 Å and 2/3 at 5.10 Å", "energy_meV_per_magnetic_atom": 79}, {"order": "spins opposed in all of the Ni–Ni pairs at 4.90 Å and none at 5.10 Å", "energy_meV_per_magnetic_atom": 96}]}, "ground_state": {"method": "r²SCAN+U", "program": "dft", "energy_above_hull_meV_per_atom": 42}, "notes_on_the_results": {"notes": ["By their coarse meshes of k-points, the list's energies can be several meV off.", "The polarisation is averaged over about 0.1 eV, and is negative since it favours the minority spin.", "This is the lowest state found from seven collinear starts. The list's distances and energies, per Ni, are from rougher runs with fewer k-points, on the structure relaxed from parallel spins. With the two compared states relaxed and with the full k-points, the best other state of short period (spins opposed in none of the pairs at 4.90 Å and 2/3 at 5.10 Å) lies 42 meV per Ni higher. An order that turns over less often, as with two layers up and two down, or unevenly, as with one spin in four, lies closer to parallel spins, at +22 meV per Ni with the full k-points, but isn't counted as the best other state. The list leaves out further states, from +111 up.", "The electrons with a U may settle in several states, and this is the lowest that a search found in this cell.", "The minority spin has a gap of 4.17 eV, with the Fermi level within 0.05 eV of its lower edge.", "The crystal comes out as a metal with its U, which suits insulators: a U favours moments, and an order of charges or orbitals that would open a gap can be missed."]}}